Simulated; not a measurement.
{"formula": "YZrO3", "space_group": "C2", "property": "elastic stiffness", "method": {"name": "r²SCAN, from the stresses under strains of about 1% with the atoms relaxed, at 0 K", "program": "dft", "known_error": "In our tests of r²SCAN on semiconductors and insulators without moments, the bulk modulus was typically 6% from the measured one (167 crystals), and the shear modulus 4%, mostly too high (57)."}, "notes": ["The constants are the independent ones, in Voigt's notation, with x along a and y in the plane of a and b.", "The first three moduli are a polycrystal's, as Hill's means of Reuss's and Voigt's bounds, and they give the sound speeds and the Debye temperature. The hydrostatic bulk modulus is a single crystal's, in the limit of zero pressure. The minimum conductivity is Cahill's estimate of what vibrations alone would carry in the same solid fully disordered, at high temperature, and isn't the crystal's.", "An elastically stable crystal can still have unstable vibrations."], "caution": "The crystal's structure or ground state is in some doubt; see the notes after the results.", "values": {"bulk_modulus_GPa": 168, "shear_modulus_GPa": 80.7, "young_modulus_GPa": 209, "poisson_ratio": 0.29, "elastically_stable": true, "elastic_constants_GPa": {"C11": 290, "C12": 115, "C13": 118, "C22": 274, "C23": 109, "C33": 267, "C44": 72.9, "C55": 85.3, "C66": 83.2, "C15": 1.9, "C25": 1.9, "C35": 0.4, "C46": 0.5}, "density_g_per_cm3": 5.48, "hydrostatic_bulk_modulus_GPa": 168, "bulk_modulus_bounds_GPa": [168, 168], "shear_modulus_bounds_GPa": [80.6, 80.9], "universal_anisotropy_index": 0.02, "bulk_over_shear_modulus": 2.08, "young_moduli_along_x_y_z_GPa": [218, 211, 202], "linear_compressibilities_along_x_y_z_per_TPa": [1.77, 2.06, 2.12], "longitudinal_sound_speed_km_per_s": 7.09, "transverse_sound_speed_km_per_s": 3.84, "mean_sound_speed_km_per_s": 4.28, "debye_temperature_K": 531, "minimum_lattice_thermal_conductivity_W_per_m_K": 1.4}, "structure": {"cell": {"a": 14.656, "b": 10.292, "c": 10.336, "beta": 134.8}, "sites": [["Y", "2a", 0, 0, 0], ["Y", "2a", 0, 0.4982, 0], ["Y", "4c", 0.0213, 0.2134, 0.7583], ["Y", "4c", 0.0207, 0.7142, 0.2826], ["Y", "4c", 0.2316, 0.9823, 0.461], ["Zr", "2b", 0, 0.4646, 0.5], ["Zr", "2b", 0, 0.968, 0.5], ["Zr", "4c", 0.2286, 0.4822, 0.9979], ["Zr", "4c", 0.2363, 0.7163, 0.7608], ["Zr", "4c", 0.2386, 0.215, 0.7173], ["O", "4c", 0.1135, 0.8464, 0.2172], ["O", "4c", 0.1161, 0.3515, 0.0067], ["O", "4c", 0.1187, 0.338, 0.4819], ["O", "4c", 0.1232, 0.1407, 0.2397], ["O", "4c", 0.1254, 0.5916, 0.5353], ["O", "4c", 0.1281, 0.6257, 0.9997], ["O", "4c", 0.1304, 0.086, 0.7255], ["O", "4c", 0.1304, 0.8399, 0.786], ["O", "4c", 0.1444, 0.5833, 0.2758], ["O", "4c", 0.1478, 0.8501, 0.5417], ["O", "4c", 0.1502, 0.0765, 0.0107], ["O", "4c", 0.1603, 0.3518, 0.7804]], "relaxed_in": "r²SCAN", "starting_structure": "a calculated one from the Alexandria database"}, "ground_state": {"method": "r²SCAN", "program": "dft", "energy_above_hull_meV_per_atom": 87, "magnetic_order": "none"}, "notes_on_the_results": {"notes": ["The remaining notes are on the crystal's structure and ground state.", "Learned potentials relaxed some other structures of this formula and put them higher, and DFT didn't calculate them, so one may still be lower.", "At its size, the gap in r²SCAN is typically 20 to 40% too narrow, by our tests, and can be under half the real one."]}, "run_times": {"this_property": ["r²SCAN relaxation in a fixed cell for the elastic constants, 2 runs (40 atoms, 105 k-points, 6 steps): 11 s each on one H100 GPU.", "r²SCAN relaxation in a fixed cell for the elastic constants, 7 runs (40 atoms, 105 k-points): from 2.0 min (6 steps) to 10 min (7 steps) on 16 vCPUs, summing to 32 min.", "r²SCAN single point for the elastic constants (40 atoms, 105 k-points): 57 s on 16 vCPUs (AMD EPYC).", "Together these used 8.8 vCPU-hours and 22 s of an H100."]}}